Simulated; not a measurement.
{"formula": "Mo2AlB2", "space_group": "Cmmm", "property": "Bader charges", "method": {"name": "r²SCAN, with Bader's analysis of the density", "program": "our DFT code", "known_error": "In our tests on over 100 crystals, our DFT code's and VASP's mean charges of an element differed by 0.01 e in the median, and by about 0.3 e at most, in perchlorates, where our DFT code's match a calculation with all the electrons."}, "notes": ["A Bader charge is not an oxidation state: in a salt it's usually smaller, and in an alloy it also counts how the atoms share the space.", "Our own script averages the atoms' charges, and gives any maximum of the density on a bond between two like atoms of a non-metal or metalloid to those atoms.", "Electrons between the atoms, as in an electride, count as an atom's unless the density has a maximum there."], "values": {"mean_charges_e": {"Mo": 0.11, "Al": 1.71, "B": -0.97}, "mean_basin_volumes_Å3": {"Mo": 15.4, "Al": 6.8, "B": 8.9}}, "structure": {"cell": {"a": 3.069, "b": 11.499, "c": 3.132}, "sites": [["Mo", "4i", 0, 0.1436, 0], ["Al", "2c", 0.5, 0, 0.5], ["B", "4j", 0, 0.2931, 0.5]], "relaxed_in": "r²SCAN", "starting_structure": "a calculated one from the Open Quantum Materials Database"}, "ground_state": {"method": "r²SCAN", "program": "our DFT code", "energy_above_hull_meV_per_atom": 21, "magnetic_order": "none"}, "notes_on_the_results": {"notes": ["The remaining notes are on the crystal's structure and ground state.", "Another structure of this formula, one from Alexandria in space group P4/mbm, lies 21 meV per atom below the crystal."]}, "run_times": {"this_property": ["Our DFT code, r²SCAN single point with Bader charges (5 atoms, 1,728 k-points): 22 s on 4 vCPUs (Intel Xeon)."]}}